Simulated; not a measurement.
{"formula": "NiPt3Cu2", "space_group": "P4/mmm", "property": "magnetocrystalline anisotropy and orbital moments", "method": {"name": "r²SCAN with spin–orbit coupling, in the projected form, by second variation, summed by tetrahedra", "program": "dft", "known_error": "On 20 ferromagnetic metals in our tests, given their measured structures and orders, it had the measured easy direction for 16 and the anisotropy constant within a factor of two for 10, but another order can reverse its sign. r²SCAN has no unique form for spins that can tilt. On 60 random magnets with small cells, in the DFT code but with smearing, older PAW data and coarser k-meshes, the spin–orbit part in its multicollinear form, which we trust less, differed from the projected form's by a median of 21%, and had the other sign for 6. In the projected form, second variation came within 10% of self-consistent runs for 56 of the 58 of those that had both."}, "notes": ["These values belong to the calculated collinear order, which may well not be the real one, and another order would have others.", "With so heavy an element, second variation can be a third off a self-consistent result.", "The anisotropy is for 0 K, and includes the dipolar energy. We haven't tested the orbital moments against measurements.", "An element's sites are numbered as they come in the structure.", "The remaining notes are on the crystal's structure and ground state.", "r²SCAN can give a metal moments that are too large, or that the real one lacks, and can choose the wrong order."], "caution": "The crystal's structure or ground state is in some doubt; see the notes after the results.", "structure": {"cell": {"a": 2.742, "c": 10.671}, "sites": [["Ni", "1a", 0, 0, 0], ["Pt", "1d", 0.5, 0.5, 0.5], ["Pt", "2h", 0.5, 0.5, 0.1624], ["Cu", "2g", 0, 0, 0.3324]], "relaxed_in": "r²SCAN", "starting_structure": "a calculated one from the Alexandria database"}, "values": {"anisotropy_constant_MJ_per_m3": -4.69, "anisotropy_energy_meV_per_magnetic_atom": -2.3, "easy_plane_at_right_angles_to": "c", "direction_is_clear_of_the_k_point_error": true, "orbital_moments_μB": {"spins along c": {"Ni": 0.05, "Pt1": 0.011, "Pt2": 0.067, "Cu": -0.002}, "spins along a": {"Ni": 0.006, "Pt1": 0.017, "Pt2": 0.095, "Cu": -0.006}}}, "ground_state": {"method": "r²SCAN", "program": "dft", "energy_above_hull_meV_per_atom": 12, "magnetic_order": "antiferromagnetic", "kind_of_order_is_decided_in_this_method": false}, "notes_on_the_results": {"notes": ["In the calculated order, spins are parallel out to 9.88 Å, and opposed in half of the Ni–Ni pairs at 10.67 Å and in none at 10.97 Å. The real crystal's pattern can be another.", "Spin–orbit coupling is added to the collinear state by second variation. In r²SCAN the spin moments within atomic spheres are Ni ±1.09; Pt1 ±0.05 and 0.00; Pt2 ±0.29; Cu ±0.04 μB.", "The spins lie in the plane at right angles to c. Along c they cost 2.35 meV per magnetic atom more, so K = −4.69 MJ/m³, to within about 0.18 from the k-points and how they are summed.", "In meV per magnetic atom, the energy along a less that along c is made of −2.14 from spin–orbit coupling in second variation with smearing, −0.18 from removing the smearing and −0.03 from the dipolar fields between the atoms (without a sample's shape). Half the change in each element's spin–orbit energy is Ni +0.49, Pt −2.23, Cu +0.07. That splits what two elements cause together equally between them, and would add up to the first part if second order were exact.", "Orbital moments are means over a site's atoms, projected on orthogonalised (Löwdin) atomic orbitals, in second variation, and positive where parallel to the atom's spin.", "The dipolar part is summed over the spin density of the run without spin–orbit coupling. It leaves out each atom's field on itself, taking an atom to be all the points that lie nearest to it.", "In its projected form, r²SCAN sees the spin density only along the direction that is being tested, so a tilt of the spins away from that direction has no exchange field.", "The finest k-mesh has 1,568 points. The directions' energies are summed on it by tetrahedra, which have no smearing but converge more slowly with the k-mesh. The density, the spin and orbital moments and the elements' shares have a Gaussian smearing of 0.1 eV. The PAW data and the cutoff, of 627 eV, are the defaults of the DFT code.", "The remaining notes are on the crystal's structure and ground state.", "The magnetic order is undecided, since the lowest states are too close to rank with confidence."]}, "run_times": {"this_property": ["r²SCAN single point (24 atoms, 196 k-points, spin-polarised): 64 s on 16 vCPUs (Intel Xeon).", "NumPy and SciPy, dipolar sum over the spin density: 14 s on 16 vCPUs (Intel Xeon).", "r²SCAN single point with force-theorem magnetic anisotropy, continued from the converged state, 2 runs (24 atoms, 196 k-points, spin-polarised): 3.1 min and 11 min (1,568-point k-mesh for the non-self-consistent bands) on 16 vCPUs (Intel Xeon).", "Together these used 4.0 vCPU-hours."]}}